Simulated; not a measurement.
{"formula": "Ti4C2PS", "space_group": "P-6m2", "property": "Bader charges", "method": {"name": "r²SCAN, with Bader's analysis of the density", "program": "our DFT code", "known_error": "In our tests on over 100 crystals, our DFT code's and VASP's mean charges of an element differed by 0.01 e in the median, and by about 0.3 e at most, in perchlorates, where our DFT code's match a calculation with all the electrons."}, "notes": ["A Bader charge is not an oxidation state: in a salt it's usually smaller, and in an alloy it also counts how the atoms share the space.", "Our own script averages the atoms' charges, and gives any maximum of the density on a bond between two like atoms of a non-metal or metalloid to those atoms.", "Electrons between the atoms, as in an electride, count as an atom's unless the density has a maximum there."], "values": {"mean_charges_e": {"Ti": 1.65, "C": -1.99, "P": -1.33, "S": -1.29}, "mean_basin_volumes_Å3": {"Ti": 8.7, "C": 13.6, "P": 19.5, "S": 19.0}}, "structure": {"cell": {"a": 3.195, "c": 11.335}, "sites": [["Ti", "2g", 0, 0, 0.3504], ["Ti", "2h", "1/3", "2/3", 0.1497], ["C", "2i", "2/3", "1/3", 0.2516], ["P", "1a", 0, 0, 0], ["S", "1d", "1/3", "2/3", 0.5]], "relaxed_in": "r²SCAN", "starting_structure": "a calculated one from the Open Quantum Materials Database"}, "ground_state": {"method": "r²SCAN", "program": "our DFT code", "energy_above_hull_meV_per_atom": 11, "magnetic_order": "none"}, "run_times": {"this_property": ["Our DFT code, r²SCAN single point with Bader charges (8 atoms, 1,280 k-points): 20 s on 4 vCPUs (AMD EPYC)."]}}